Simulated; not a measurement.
{"formula": "VCr2Mn", "space_group": "I4/mmm", "property": "relaxed structure and formation energy", "method": {"name": "r²SCAN", "program": "dft", "known_error": "On magnetic metals in our tests, it missed measured formation enthalpies by 0.08 eV per atom and volumes by 2% on average. Its competing phases and elements may have used any of our builds. Put on one zero, their energies agreed within 0.13 meV per atom in nine of ten, but about one magnetic run in fifty ended in another state."}, "notes": ["A learned potential took the relaxation's first steps, and DFT finished it. No distortion of lower symmetry was looked for, except any that an order of spins or orbitals brings, so the crystal may be unstable against one.", "The hull is built from a list of measured and predicted phases of these elements, in the same method. Most of those were relaxed by a learned potential and then loosely by DFT, which in a few left the potential's cell as it was.", "In our tests the cohesive energies of 22 transition metals missed by 0.4 eV per atom on average, and a compound carries its elements' errors in proportion.", "The states at the Fermi level are averaged over about 0.1 eV.", "A label such as Cr1 counts that element's sites, in the structure's order.", "The formation energy is relative to bcc V, antiferromagnetic bcc Cr and antiferromagnetic δ-Mn (lower in r²SCAN than its usual form).", "r²SCAN puts the magnetic metals Cr, Fe and Co too low in energy beside many of their compounds, so one that has been made can seem unstable, most of all where that element is among its competing phases. In our tests, the formation energies of CoSb, Co₂P, Zr₂Co, HfCo₂, FeGe, FeSi and Cr₃Si lay about 0.1 to 0.2 eV per atom above measured ones, but those of Pt's alloys with Cr or Fe (CrPt₃, FePt, FePt₃ and Fe₃Pt) lay about as far below.", "r²SCAN can give a metal moments that are too large, or that the real one lacks, and can choose the wrong order.", "r²SCAN's large moments on Cr made several metals' volumes over 5% too large in our tests."], "values": {"formation_energy_eV_per_atom": -0.089, "energy_above_hull_meV_per_atom": 23, "cohesive_energy_eV_per_atom": 3.81, "band_gap_eV": 0.0, "states_at_fermi_level_per_eV_per_atom": 0.21, "unenhanced_sommerfeld_coefficient_mJ_per_K2_per_mol_of_atoms": 0.49, "density_g_per_cm3": 6.6, "volume_Å3_per_atom": 13.21, "magnetic_order": "ferrimagnetic", "kind_of_order_is_decided_in_this_method": true, "net_moment_μB_per_formula_unit": 0.13, "dimensions_of_bonding": 3, "is_polar": false, "nearest_neighbours_Å": {"Cr–Cr": 2.56, "V–Mn": 2.57}, "neighbours": {"V": "4 Mn at 2.57 Å, 9 Cr (4 at 2.59 and 5 at 2.99 Å) and 1 V at 2.98 Å", "Cr1": "8 Cr (4 at 2.56 and 4 at 2.99 Å), 4 V at 2.59 Å and 2 Mn at 2.96 Å", "Cr2": "5 Cr (4 at 2.56 and 1 at 2.89 Å), 4 Mn at 2.60 Å and 5 V at 2.99 Å", "Mn": "4 V at 2.57 Å, 6 Cr (4 at 2.60 and 2 at 2.96 Å) and 4 Mn at 2.99 Å"}, "lowest_mixture_of_other_formulas": [{"formula": "VMn", "space_group": "Pm-3m", "share_of_atoms": 0.5, "formation_energy_eV_per_atom": -0.224, "structure_is_from": "the Materials Project"}, {"formula": "Cr", "share_of_atoms": 0.5}], "energy_above_that_mixture_meV_per_atom": 23}, "structure": {"cell": {"a": 4.224, "c": 11.844}, "sites": [["V", "4e", 0, 0, 0.1259], ["Cr", "4c", 0, 0.5, 0], ["Cr", "4e", 0, 0, 0.378], ["Mn", "4d", 0, 0.5, 0.25]], "relaxed_in": "r²SCAN", "before_relaxation": {"source": "a calculated one from the Alexandria database", "space_group": "I4/mmm", "cell": {"a": 4.052, "c": 11.491}, "sites": [["V", "4e", 0, 0, 0.1261], ["Cr", "4c", 0, 0.5, 0], ["Cr", "4e", 0, 0, 0.3762], ["Mn", "4d", 0, 0.5, 0.25]]}}, "notes_on_the_results": {"notes": ["Another structure of this formula, one from OQMD in space group F-43m, lies 7 meV per atom above the crystal.", "Its electrons could fill whole bands, but these overlap the next by at least 0.95 eV."]}, "run_times": {"relaxation_and_ground_state": ["The learned potential PET-OMat, first guess at the structure, which DFT may not use (8 atoms): 8 s on 4 vCPUs (AMD EPYC).", "r²SCAN single point, 4 runs (8 atoms, spin-polarised): from 31 s (100 k-points) to 12 min (400 k-points, light settings) on 4 vCPUs (Intel Xeon), summing to 22 min.", "r²SCAN single point (8 atoms, 400 k-points, spin-polarised, light settings): 2.4 min on 16 vCPUs (Intel Xeon).", "r²SCAN relaxation, 2 runs (8 atoms, 400 k-points, spin-polarised): 15 s (8 steps) and 23 s (2 steps) on 16 vCPUs (Intel Xeon).", "r²SCAN single point, 45 runs (8 atoms): from 8 s (400 k-points, light settings) to 72 s (400 k-points, spin-polarised, light settings) on 4 vCPUs, summing to 30 min.", "r²SCAN single point, 12 runs (16 atoms, 200 k-points, spin-polarised, light settings): 16 s to 1.9 min each on 16 vCPUs (Intel Xeon), summing to 6.9 min.", "r²SCAN single point with band energies (8 atoms, 864 k-points, bands at 184 k-points, spin-polarised): 22 s on 16 vCPUs (Intel Xeon).", "Together these used 6.3 vCPU-hours."]}}